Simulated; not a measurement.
{"formula": "C8H10CoN4O6S2", "space_group": "P-1", "property": "lattice thermal conductivity", "of": {"temperature_K": 300}, "method": {"name": "the phonons' Boltzmann equation with three-phonon, four-phonon and isotope scattering but none by spins, and wave-like tunnelling between branches, on forces from r²SCAN+rVV10", "program": "The DFT code, phono3py 4.13 and FourPhonon 1.3, with our own scripts for the force constants", "known_error": "In our tests near 300 K, some in PBEsol, crystals that were too anharmonic for this method or had imaginary modes came out at 0.3 to 4 times the measured value."}, "notes": ["The forces are those of the ferromagnetic state that was calculated, at 0 K. Heat that the spins carry is left out, and so is their scattering of phonons. That scattering would lower the lattice's part, above all where the spins are disordered. In our test at 300 K, MnF₂, MnO and MnTe, and NiO and Fe₂O₃ with a U, came out at 0.7 to 1.4 times their measured conductivities, but Cr₂O₃ at 3.4 times.", "An element's sites are numbered in the order in which the structure lists them.", "Wavevectors q are in the reciprocal axes of the conventional cell.", "The remaining notes are on the crystal's structure and ground state.", "Without a U, the gap in r²SCAN+rVV10 of a compound with moments on an open d shell can be several times too narrow.", "r²SCAN+rVV10 can choose the wrong magnetic order, or give one to a crystal that really has none."], "caution": "Some of these results are doubtful; see the notes after them.", "values": {"conductivity_W_per_m_K": null}, "structure": {"cell": {"a": 6.889, "b": 6.9, "c": 7.219, "alpha": 91.38, "beta": 103.83, "gamma": 114.4}, "sites": [["Co", "1a", 0, 0, 0], ["C", "2i", 0.1071, 0.7993, 0.6533], ["C", "2i", 0.1831, 0.6519, 0.7285], ["C", "2i", 0.2617, 0.8003, 0.3849], ["C", "2i", 0.3112, 0.591, 0.6391], ["O", "2i", -0.0005, 0.8788, 0.7242], ["O", "2i", 0.2424, 0.2843, 0.9875], ["O", "2i", 0.4009, 0.4678, 0.702], ["N", "2i", 0.1486, 0.8643, 0.4808], ["N", "2i", 0.346, 0.6689, 0.4693], ["H", "2i", 0.089, 0.9688, 0.4151], ["H", "2i", 0.1531, 0.5937, 0.861], ["H", "2i", 0.2966, 0.3362, 0.8747], ["H", "2i", 0.362, 0.3648, 0.1031], ["H", "2i", 0.4388, 0.6198, 0.4032], ["S", "2i", 0.2997, 0.8821, 0.1728]], "relaxed_in": "r²SCAN+rVV10", "starting_structure": "a measured one from the Crystallography Open Database"}, "ground_state": {"method": "r²SCAN+rVV10", "program": "dft", "energy_above_hull_meV_per_atom": 133, "magnetic_order": "ferromagnetic", "kind_of_order_is_decided_in_this_method": false}, "notes_on_the_results": {"notes": ["The conductivity isn't settled, since the calculation gives its phonons a mean width of 8.4% of their frequencies, which is too wide for the method, whose limit is 8%. That width may be the method's error, since the crystal has stiff bonds, with phonons up to 3510 cm⁻¹, and where such bonds swing, as in a molecular ion, this method can overstate four-phonon scattering. Without four-phonon scattering, whose calculated rates are unsure once they are so high, the mean width would be 2.6%. The fitted force constants give no imaginary phonon.", "Much of the heat would pass by tunnelling between modes, which this method overestimates in a crystal of weakly bound layers, chains or molecules. The solution itself came to 1.64 W/(m K), as a mean over directions. That and the figures below may be far off, and count as no values. In our tests, crystals that were too anharmonic mostly came out at 0.4 to 0.9 times their measured conductivities, but CuI at 4 times. The force constants were fitted to the forces in 142 randomly displaced supercells, with Born charges found by perturbation theory with PBEsol+U, on the crystal as relaxed in that, with a U of 3.32 eV on Co.", "By direction, the solution came to 1.75 W/(m K) along a, 1.76 along b and 1.83 along c, and its principal values are 1.09, 1.84 and 1.99. The lowest lies 31° from the normal to b and c. The lowest isn't settled, since much of it is tunnelling between modes, which this method overestimates across weakly bound layers or chains. The middle principal value, 1.84, may be too high, since 36% of it is tunnelling between modes, which this method overestimates across weakly bound chains or molecules.", "The heat capacity is 1.90 MJ/(m³ K). In displacements as large as classical thermal motion's, the cubic forces are 13% of the harmonic ones. The strongest bonds set that figure, which says little of a loosely held atom. Over all the modes, most of which carry little heat, the phonons' widths are on average 8.4% of their frequencies, and would be 2.6% without four-phonon scattering. Four-phonon collisions make 31% of the scattering of those that carry the heat.", "Half of the heat is carried by phonons below 48 cm⁻¹, and nine tenths below 129, in a spectrum that reaches 3510 and whose widest gap runs from 1694 to 2968. Half is carried by free paths of over 12 nm, in modes that hold 0.89% of the heat capacity. Half is carried by phonons that are faster than 2.8 km/s, and half by those that live longer than 3.6 ps. These medians follow whichever modes still carry the heat, so more scattering can raise them.", "By frequency, 30% of the heat is carried below 40 cm⁻¹, and from there, in steps of 20 cm⁻¹, the shares are 37, 12, 5, 4, 3, 2 and 2%, with 5% above 180. By branch, counted from the lowest at each wavevector, the first 6 carry 32, 26, 23, 2, 3 and 1%, and the other 87 together 13%.", "These are the 8 modes with the largest shares of the heat on this mesh of 125 wavevectors, each with its number of equivalent wavevectors, its frequency, speed and lifetime, and their joint share: branch 3 at q = (0, 1/5, 0), ×2, 47 cm⁻¹, 5.2 km/s, 6.2 ps, 6.1%; branch 3 at q = (0, 0, 1/5), ×2, 51 cm⁻¹, 5.1 km/s, 5.5 ps, 4.8%; branch 2 at q = (0, 1/5, 0), ×2, 34 cm⁻¹, 3.1 km/s, 9.3 ps, 3.2%; branch 2 at q = (1/5, 0, 0), ×2, 35 cm⁻¹, 3.2 km/s, 7.9 ps, 2.9%; branch 1 at q = (0, 1/5, 0), ×2, 30 cm⁻¹, 2.9 km/s, 9.4 ps, 2.8%; branch 1 at q = (1/5, 0, 0), ×2, 25 cm⁻¹, 2.6 km/s, 11 ps, 2.6%; branch 1 at q = (0, 0, 1/5), ×2, 25 cm⁻¹, 2.9 km/s, 8.6 ps, 2.4%; branch 1 at q = (−1/5, 1/5, 1/5), ×2, 25 cm⁻¹, 2.2 km/s, 14 ps, 2.3%. The modes nearest Γ also stand for the longer waves that the mesh misses, so their shares, and those of the lowest frequencies, depend on the mesh. The four-phonon rates are sampled at random, so the lifetime and share of a mode that is scattered mostly that way can be far off.", "It would be 40% higher without four-phonon scattering, the same with one isotope of each element, and the same by relaxation times. Tunnelling between modes gives 32% of it, or 0.52 W/(m K), which is left out of the shares of the heat above. Our own correction for the longest sound waves, which phono3py's mesh samples poorly, gives 15% of the conductivity. In grains of 100 nm, whose walls scatter every phonon, it is 1.48 W/(m K), or 90% as much. That includes 0.52 W/(m K) of tunnelling, which was calculated again with the walls' scattering added to the modes' widths. Of the heat in those grains, tunnelling aside, half is carried below 50 cm⁻¹ and nine tenths below 140, and the lowest three branches carry 78%. Tunnelling isn't calculated again for the mean values without four-phonon scattering and with one isotope of each element, but is held at 0.52 W/(m K).", "By the fitted force constants, the lowest optical mode at Γ is 97 cm⁻¹, with 71% of its kinetic energy on O (45% on O2 and 21% on O1) and 14% on S; and the lowest mode of the waves that double the cell, at q = (1/2, 1/2, 0), is 35 cm⁻¹, with 35% of its kinetic energy on O (15% on O1 and 13% on O3), 24% on Co, 17% on C, 12% on S and 11% on N. Under 40 cm⁻¹ the fit can be off by tens of cm⁻¹, and can hide a weak instability. A mode can be low because its atoms are heavy, so these shares needn't show which atom is held most loosely.", "At 300 K its phonons are strongly damped. Heat then also shifts their frequencies, which is left out, and can change the value by a third or more. The widths and the four-phonon share may be too high, and the conductivity too low, since the crystal has stiff bonds, with phonons up to 3510 cm⁻¹, and where such bonds swing, as in a molecular ion, this method can overstate four-phonon scattering. Hydrogen's zero-point motion is large, and its effect on the force constants is left out. In our test, r²SCAN gave LiH 1.5 times its measured conductivity, and NaH 3 times a pressed pellet's.", "A separate calculation of its harmonic spectrum, by frozen waves, found no imaginary mode at its own wavevectors.", "The remaining notes are on the crystal's structure and ground state.", "The magnetic order is undecided, since the lowest states are too close to rank with confidence.", "The gap depends on the order: in r²SCAN+rVV10 and on the same k-points, another state, with opposed spins and no net moment, has a gap that is 0.06 eV wider."]}, "run_times": {"this_property": ["Drawing of randomly displaced supercells: 10 s on 4 vCPUs (AMD EPYC).", "r²SCAN+rVV10 single point, 146 runs (spin-polarised): from 16 s (93 atoms, 6 k-points) to 2.2 min (93 atoms, 18 k-points) on 16 vCPUs, summing to 93 min.", "PBEsol+U single point, 2 runs (31 atoms, 36 k-points, spin-polarised): 11 s each on 16 vCPUs (AMD EPYC).", "PBEsol+U search for the lowest filling of the orbitals (31 atoms, 12 k-points, spin-polarised, light settings): 15 s on 4 vCPUs (AMD EPYC).", "PBEsol+U relaxation, 2 runs (31 atoms, spin-polarised): 23 s (36 k-points, 12 steps) and 33 s (150 k-points, 2 steps) on 16 vCPUs (AMD EPYC).", "PBEsol+U single point with band energies, 3 runs (31 atoms, 150 k-points, spin-polarised): from 21 s (bands at 15 k-points) to 30 s (bands at 46 k-points) on 16 vCPUs (AMD EPYC), summing to 80 s.", "PBEsol+U DFPT permittivity and Born charges with their ground state (31 atoms, 60 k-points, further k-points of its own for the field's response, spin-polarised): 4.4 min on 16 vCPUs (AMD EPYC).", "phono3py and FourPhonon, phonon Boltzmann transport with three-phonon scattering and randomly sampled four-phonon processes, after a fit of force constants to given forces (31 atoms, 125 three-phonon q-points): 25 min on 32 vCPUs (AMD EPYC).", "Together these used 40 vCPU-hours."]}}